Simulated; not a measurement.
{"material": "amorphous HfO₂", "defect": "Ag in place of Hf", "method": "These results are calculated by density functional theory, in the hybrid HSE06 unless a key names another functional. The film is modelled by 6 periodic cells, with no surface, which were chosen from 12 for a low energy and a wide gap. First the learned potential PET-MAD-S 1.6 quenched them from the melt at about 70 K/ps, with springs to keep hot anions from pairing. r²SCAN then aged each by keeping whichever of over 100 local disturbances lowered it, and r²SCAN+rVV10 relaxed it to zero stress. Plain r²SCAN then relaxed its atoms once more. Each site is a random Hf atom of a cell. The film only relaxes about the defect, and isn't melted or annealed with it, so an impurity that was there during growth may be bonded otherwise. Our plane-wave PAW DFT code relaxed each charge at fixed volume and spin, first in r²SCAN (500 eV) from distorted starts and from the neighbouring charges' structures, and then in HSE06 (450 eV) from the best of those, at Γ. Spin–orbit coupling and zero-point motion are left out. Charged cells have Kumagai and Oba's correction, and vertical levels that of Gake et al., both in our own code, with the film's dielectric constants from perturbation theory in r²SCAN, at Γ in one to three of its cells.", "known_error": "In our tests, mostly on vacancies, H and main-group guests in oxides and nitrides, a site's thermodynamic level in HSE06 moved by 0.05 eV in VASP at the same structures (root mean square), by 0.2 in a cell four times as large, and by 0.2 with 60% more starts, which moved a mean of six sites by 0.1. Most hardly moved, and a few by 1 eV or more. Those starts moved HSE06's vertical levels by 0.4 eV, and formation energies in both HSE06 and r²SCAN by 0.2, apart from two sites in Si₃N₄. Where we compared them, HSE06's gaps of such cells lay from about 1.5 eV under measured ones (SiO₂ and AlN) to about 1 over (Nb₂O₅), so whether a level near an edge is in a real film's gap isn't settled.", "check_against_measurements": "In HSE06, eleven vertical levels in amorphous oxides were 0.9 eV from measured absorption, photoemission and detrapping energies (root mean square), which misses our bar of 0.6, though an absorption also has the attraction that these leave out. The error in a change was 1.2 eV, against 2.1 for predicting none. HSE06's thermodynamic levels in two silicate glasses failed against redox potentials in melts: under 80% of pairs were in order, and changes were worse than predicting none. A melt compensates each charge and these cells don't, and the errors follow the defect's charge, by about 1 eV for each unit.", "definitions": "A level is the Fermi level at which two relaxed charges are equal in energy, whatever barrier lies between them. A vertical level keeps the atoms of its first charge, and has no attraction between electron and hole. Each method's edges are its own highest filled and lowest empty levels of the same cell with nothing added. They can be tail states, and they and the film's own traps can lie on the miscoordinated atoms that a fast quench leaves. U is the level at which a charge gains an electron less that at which it loses one. It is given only at sites where every carrier is on or beside the defect, and the spin on the Ag changes in both steps with no bond between anions made or broken, so its mean needn't be the difference of the mean levels. A carrier counts as spread if under about half of it lies in a sphere of 15 atoms' volume. So small a cell can't hold a shallow, hydrogen-like state. A state with no unpaired electron is spin-restricted. Each method has its own state of each charge, which is the lowest that it found, except that one with a spread carrier has to be 0.7 eV lower to count, and one with a carrier trapped elsewhere 0.5 eV. Charges that weren't tried can be lower, as the film itself can trap further carriers. A bond is any contact within 0.45 Å of the covalent radii's sum that no third atom bridges at over 80°. Formation energies have the Fermi level at the method's own valence edge, and exchange atoms with fcc Ag and hcp Hf. They leave out what the glass itself gained, where undoing the defect shows a gain. If the Ag held all the change, its formal valence would be the charge plus 4. An atom's spin or share is that in its Voronoi cell.", "charges_tried": ["0", "−1", "−2", "−3"], "site": "3 of 6", "place_angstrom": [6.44, 10.15, 6.79], "bonds_of_the_Hf_that_was_there_in_r2scan": "O at 1.95, O at 2.02, O at 2.03, O at 2.06, O at 2.22, O at 2.26 Å", "the_host_cells_atoms_by_number_of_bonds_in_r2scan": {"Hf": {"5": 1, "6": 13, "7": 21, "8": 1}, "O": {"2": 1, "3": 49, "4": 21, "5": 1}}, "structure_before_relaxing_made_from_the_r2scan_host": {"lattice_angstrom": [[10.938, -0.028, -0.03], [-0.025, 11.198, -0.152], [-0.032, -0.155, 10.97]], "positions_angstrom": {"Hf1": [6.68, 6.66, 3.52], "Hf2": [5.98, 1.16, 1.39], "Hf3": [10.53, 9.28, 6.73], "Hf4": [8.79, 0.35, 9.76], "Hf5": [5.12, 8.15, 1.07], "Hf6": [5.06, 5.29, 9.14], "Hf7": [2.03, 9.23, 1.51], "Hf8": [10.78, 1.2, 7.3], "Hf9": [0.88, 11.02, 4.26], "Hf10": [2.1, 4.07, 8.31], "Hf11": [7.64, 8.37, 9.2], "Hf12": [2.28, 2.23, 1.56], "Hf13": [10.41, 8.07, 0.11], "Hf14": [1.04, 5.84, 5.53], "Hf15": [5.57, 2.1, 8.78], "Hf16": [10.15, 6.3, 8.27], "Hf17": [4.31, 5.18, 5.21], "Hf18": [4.87, 4.41, 1.29], "Hf19": [6.79, 6.37, 6.71], "Hf20": [10.22, 4.42, 2.96], "Hf21": [9.7, 7.99, 3.35], "Hf22": [2.2, 5.89, 10.92], "Hf23": [1.15, -0.02, 10.28], "Hf24": [4.48, 10.11, 9.85], "Hf25": [7.17, 3.62, 3.73], "Hf26": [3.73, 8.35, 4.34], "Hf27": [1.99, 2.65, 5.27], "Hf28": [8.8, 1.16, 4.87], "Hf29": [8.14, 5.59, 0.51], "Hf30": [3.17, 10.43, 6.83], "Hf31": [6.45, 10.24, 3.34], "Hf32": [9.12, 10.87, 1.59], "Hf33": [5.0, 1.33, 5.14], "Hf34": [8.44, 3.49, 8.12], "Hf35": [10.64, 3.07, 10.77], "O36": [4.13, 3.11, 4.81], "O37": [10.12, 0.3, 3.44], "O38": [2.72, 10.81, 8.86], "O39": [5.93, 8.7, 10.24], "O40": [3.45, 8.84, 10.97], "O41": [2.77, 8.72, 6.07], "O42": [6.44, 3.84, 8.11], "O43": [6.55, 6.6, 8.76], "O44": [6.88, 2.2, 5.1], "O45": [9.47, 10.98, 6.2], "O46": [2.85, 4.48, 1.15], "O47": [9.28, 4.02, 1.08], "O48": [10.67, 6.25, 3.95], "O49": [9.57, 6.83, 1.56], "O50": [7.49, 10.39, 8.51], "O51": [5.23, 0.78, 10.31], "O52": [7.72, 0.53, 11.42], "O53": [2.3, 9.81, 3.5], "O54": [0.19, 7.32, 6.65], "O55": [2.79, 6.46, 4.64], "O56": [10.61, 10.83, 8.56], "O57": [3.47, 7.97, 2.3], "O58": [5.57, 10.28, 1.34], "O59": [8.95, 9.64, -0.3], "O60": [5.37, 0.91, 7.2], "O61": [8.14, 7.46, 4.57], "O62": [7.1, 8.33, 7.02], "O63": [10.7, 9.17, 4.68], "O64": [1.09, 4.36, 10.06], "O65": [9.1, 3.02, 3.86], "O66": [0.47, 6.8, 9.77], "O67": [8.19, 9.33, 2.62], "O68": [4.89, 10.07, 5.2], "O69": [5.29, 7.09, 5.11], "O70": [1.27, 7.32, 1.15], "O71": [0.41, 4.92, 7.39], "O72": [1.51, 1.97, 10.61], "O73": [8.54, 5.43, 7.22], "O74": [4.37, 6.29, 0.14], "O75": [7.69, 0.67, 2.88], "O76": [10.01, 2.09, 9.04], "O77": [4.01, 3.38, 8.98], "O78": [9.32, 4.5, 9.63], "O79": [0.77, 4.07, 4.46], "O80": [5.13, 5.16, 3.13], "O81": [9.46, 8.28, 8.15], "O82": [4.26, 2.41, 1.27], "O83": [7.54, 1.86, 9.11], "O84": [6.68, 6.8, 1.4], "O85": [0.9, 9.48, -0.3], "O86": [7.26, 10.9, 5.1], "O87": [6.61, 5.03, 5.09], "O88": [9.15, 2.34, 6.62], "O89": [2.61, 4.49, 6.27], "O90": [5.66, 8.41, 3.12], "O91": [1.95, 1.58, 3.46], "O92": [3.05, 0.81, 5.67], "O93": [2.23, 11.33, 0.97], "O94": [5.2, 0.71, 3.31], "O95": [0.23, 1.56, 5.35], "O96": [3.02, 5.78, 8.99], "O97": [1.09, 10.68, 6.47], "O98": [4.92, 5.58, 7.08], "O99": [10.31, 0.84, 0.31], "O100": [0.56, 3.38, 1.78], "O101": [10.72, 9.29, 1.93], "O102": [6.3, 4.62, -0.23], "O103": [8.11, 5.24, 2.87], "O104": [4.79, 9.66, 7.92], "O105": [6.48, 3.09, 1.97], "O106": [8.74, 6.89, 10.13], "O107": [1.59, 2.31, 7.4], "Ag108": [6.44, 10.15, 6.79]}}, "gap_in_hse06_ev": 5.76, "gap_in_r2scan_ev": 4.62, "levels": [{"charges": "0/−1", "above_valence_edge_in_hse06_ev": 1.34, "below_conduction_edge_in_hse06_ev": 4.42, "above_valence_edge_in_r2scan_ev": 0.27}, {"charges": "−1/−2", "above_valence_edge_in_hse06_ev": 1.45, "below_conduction_edge_in_hse06_ev": 4.3, "above_valence_edge_in_r2scan_ev": 0.91}, {"charges": "−2/−3", "above_valence_edge_in_hse06_ev": 2.08, "below_conduction_edge_in_hse06_ev": 3.67, "above_valence_edge_in_r2scan_ev": 1.47}], "vertical_levels": [{"from_charge": "0", "to_charge": "−1", "above_valence_edge_in_hse06_ev": 3.31, "below_conduction_edge_in_hse06_ev": 2.44}, {"from_charge": "−1", "to_charge": "−2", "above_valence_edge_in_hse06_ev": 2.76, "below_conduction_edge_in_hse06_ev": 3.0}, {"from_charge": "−2", "to_charge": "−1", "above_valence_edge_in_hse06_ev": 0.45, "below_conduction_edge_in_hse06_ev": 5.31}, {"from_charge": "−2", "to_charge": "−3", "above_valence_edge_in_hse06_ev": 3.51, "below_conduction_edge_in_hse06_ev": 2.25}, {"from_charge": "−3", "to_charge": "−2", "above_valence_edge_in_hse06_ev": 0.82, "below_conduction_edge_in_hse06_ev": 4.94}], "u_by_charge_in_hse06_ev": {"−2": 0.63}, "states_in_hse06": [{"charge": "0", "unpaired_electrons": 1, "carriers": "on or beside the defect", "lowest_of_the_charges_tried_at_fermi_levels": "below 1.34 eV", "formation_energy_in_r2scan_ev": 12.48, "bonds_of_the_added_Ag": "O at 2.09, O at 2.11, O at 2.12, O at 2.15 Å", "new_bonds_between_anions": ["O45–O86 at 1.42 Å"], "atoms_with_most_spin": [{"atom": "Ag108", "spin": 0.51}, {"atom": "O104", "spin": 0.12, "from_the_added_atom_angstrom": 2.1, "bonds": "Hf at 1.96, Ag at 2.09, Hf at 2.09 Å"}, {"atom": "O68", "spin": 0.11, "from_the_added_atom_angstrom": 2.1, "bonds": "Hf at 2.08, Ag at 2.15, Hf at 2.21, Hf at 2.64 Å"}, {"atom": "O50", "spin": 0.11, "from_the_added_atom_angstrom": 2.1, "bonds": "Hf at 2.00, Hf at 2.03, Ag at 2.11 Å"}], "other_minima": [{"uncorrected_energy_over_this_in_hse06_ev": 0.41, "unpaired_electrons": 1}, {"uncorrected_energy_over_this_in_hse06_ev": 0.47, "unpaired_electrons": 1, "carriers": "some trapped elsewhere in the film"}, {"uncorrected_energy_over_this_in_hse06_ev": 0.49, "unpaired_electrons": 3, "carriers": "some trapped elsewhere in the film"}, {"uncorrected_energy_over_this_in_hse06_ev": 0.62, "unpaired_electrons": 1}, {"uncorrected_energy_over_this_in_hse06_ev": 0.86, "unpaired_electrons": 3}, {"uncorrected_energy_over_this_in_hse06_ev": 1.34, "unpaired_electrons": 3}], "unpaired_electrons_tried_in_either_method": [1, 3], "starts": {"HSE06": 7, "r²SCAN": 19}, "largest_force_ev_per_angstrom": 0.034, "relaxed_positions_of_atoms_that_moved_over_0.15_angstrom": {"Hf3": [10.21, 9.08, 6.97], "Hf9": [0.9, 10.75, 4.48], "Hf12": [2.31, 2.36, 1.46], "Hf16": [10.13, 6.17, 8.39], "Hf19": [7.02, 6.52, 6.58], "Hf28": [9.02, 1.29, 4.71], "Hf30": [3.1, 10.67, 6.95], "O37": [10.29, 0.22, 3.44], "O41": [2.89, 9.05, 5.92], "O43": [6.53, 6.79, 8.57], "O45": [9.31, 10.86, 6.11], "O54": [0.03, 7.27, 6.74], "O59": [8.9, 9.63, -0.15], "O60": [4.77, 1.09, 7.2], "O62": [8.13, 8.21, 7.09], "O63": [10.67, 9.05, 4.79], "O66": [0.48, 6.6, 9.87], "O68": [5.31, 10.36, 4.99], "O75": [7.83, 0.64, 3.04], "O81": [9.91, 8.26, 8.78], "O82": [4.29, 2.5, 1.06], "O83": [7.45, 1.76, 8.99], "O86": [8.01, 10.86, 5.53], "O91": [2.1, 1.95, 3.36], "O92": [2.86, 0.69, 5.47], "O94": [5.23, 0.85, 3.2], "O97": [0.88, 10.6, 6.6]}}, {"charge": "−1", "unpaired_electrons": 0, "carriers": "on or beside the defect", "lowest_of_the_charges_tried_at_fermi_levels": "above 1.34 eV and below 1.45 eV", "formation_energy_in_r2scan_ev": 12.76, "correction_included_in_hse06_ev": 0.2, "bonds_of_the_added_Ag": "O at 1.98, O at 1.99, O at 2.02, O at 2.09, O at 2.40 Å", "other_minima": [{"uncorrected_energy_over_this_in_hse06_ev": 0.27, "unpaired_electrons": 2}, {"uncorrected_energy_over_this_in_hse06_ev": 0.52, "unpaired_electrons": 2}, {"uncorrected_energy_over_this_in_hse06_ev": 0.58, "unpaired_electrons": 0}], "unpaired_electrons_tried_in_either_method": [0, 2], "starts": {"HSE06": 4, "r²SCAN": 22}, "largest_force_ev_per_angstrom": 0.038, "relaxed_positions_of_atoms_that_moved_over_0.15_angstrom": {"Hf30": [3.22, 10.56, 6.88], "O41": [2.95, 8.84, 6.07], "O50": [7.57, 10.3, 8.38], "O60": [4.85, 1.1, 7.22], "O62": [7.54, 8.09, 7.06], "O68": [5.02, 10.23, 5.17], "O81": [9.74, 8.31, 8.45], "O83": [7.47, 1.74, 8.95], "O86": [7.46, 10.72, 5.09], "O92": [2.93, 0.71, 5.5]}}, {"charge": "−2", "unpaired_electrons": 1, "carriers": "on or beside the defect", "lowest_of_the_charges_tried_at_fermi_levels": "above 1.45 eV and below 2.08 eV", "formation_energy_in_r2scan_ev": 13.67, "correction_included_in_hse06_ev": 0.55, "bonds_of_the_added_Ag": "O at 2.06, O at 2.09, O at 2.23, O at 2.25, O at 2.54 Å", "atoms_with_most_spin": [{"atom": "Ag108", "spin": 0.49}, {"atom": "O68", "spin": 0.16, "from_the_added_atom_angstrom": 2.2, "bonds": "Hf at 2.20, Ag at 2.25, Hf at 2.26, Hf at 2.32, Hf at 2.60 Å"}, {"atom": "O86", "spin": 0.12, "from_the_added_atom_angstrom": 2.1, "bonds": "Hf at 2.00, Ag at 2.06, Hf at 2.06 Å"}, {"atom": "O104", "spin": 0.11, "from_the_added_atom_angstrom": 2.1, "bonds": "Hf at 1.97, Ag at 2.09, Hf at 2.12 Å"}], "unpaired_electrons_tried_in_either_method": [1], "starts": {"HSE06": 1, "r²SCAN": 11}, "largest_force_ev_per_angstrom": 0.038, "relaxed_positions_of_atoms_that_moved_over_0.15_angstrom": {"Hf3": [10.17, 9.2, 6.94], "Hf9": [0.75, 10.76, 4.51], "Hf19": [6.99, 6.5, 6.6], "O36": [4.19, 3.11, 4.97], "O43": [6.5, 6.78, 8.58], "O50": [7.63, 10.29, 8.5], "O54": [-0.02, 7.29, 6.7], "O60": [4.91, 1.01, 7.25], "O62": [8.07, 8.18, 7.08], "O63": [10.57, 9.05, 4.8], "O66": [0.48, 6.63, 9.85], "O68": [4.88, 10.16, 4.99], "O81": [9.89, 8.31, 8.75], "O82": [4.32, 2.48, 1.12], "O83": [7.48, 1.76, 8.97], "O91": [2.18, 1.98, 3.39], "O92": [2.93, 0.72, 5.56], "O97": [1.01, 10.53, 6.61], "Ag108": [6.37, 10.03, 6.67]}}, {"charge": "−3", "unpaired_electrons": 0, "carriers": "on or beside the defect", "lowest_of_the_charges_tried_at_fermi_levels": "above 2.08 eV", "formation_energy_in_r2scan_ev": 15.14, "correction_included_in_hse06_ev": 1.11, "bonds_of_the_added_Ag": "O at 2.23, O at 2.25, O at 2.31, O at 2.41, O at 2.56 Å", "unpaired_electrons_tried_in_either_method": [0, 2], "starts": {"HSE06": 1, "r²SCAN": 11}, "largest_force_ev_per_angstrom": 0.011, "relaxed_positions_of_atoms_that_moved_over_0.15_angstrom": {"Hf3": [10.16, 9.2, 6.97], "Hf9": [0.65, 10.71, 4.5], "Hf12": [2.37, 2.36, 1.48], "Hf19": [7.01, 6.5, 6.58], "Hf33": [5.1, 1.19, 5.23], "O36": [4.27, 3.09, 5.04], "O43": [6.51, 6.81, 8.57], "O44": [6.88, 2.32, 5.19], "O50": [7.75, 10.28, 8.53], "O53": [2.11, 9.8, 3.52], "O54": [0.0, 7.3, 6.73], "O59": [8.91, 9.61, -0.11], "O60": [4.98, 0.96, 7.31], "O62": [8.18, 8.13, 7.11], "O63": [10.51, 9.0, 4.82], "O66": [0.49, 6.64, 9.85], "O68": [4.75, 10.13, 4.8], "O81": [9.93, 8.33, 8.8], "O82": [4.34, 2.51, 1.06], "O86": [7.02, 11.11, 5.08], "O91": [2.27, 2.05, 3.38], "O94": [5.24, 0.92, 3.27], "O95": [0.42, 1.45, 5.33], "O97": [0.99, 10.52, 6.59], "O104": [4.64, 9.51, 7.91], "Ag108": [6.47, 9.59, 6.62]}}]}